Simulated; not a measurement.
{"formula": "K2CdCrCl6", "space_group": "P2_1/c", "property": "Bader charges", "method": {"name": "r²SCAN+U+rVV10 (U = 1 eV on Cr), with Bader's analysis of the density", "program": "our DFT code", "known_error": "In our tests on over 100 crystals, our DFT code's and VASP's mean charges of an element differed by 0.01 e in the median, and by about 0.3 e at most, in perchlorates, where our DFT code's match a calculation with all the electrons."}, "notes": ["A Bader charge is not an oxidation state: in a salt it's usually smaller, and in an alloy it also counts how the atoms share the space.", "Our own script averages the atoms' charges, and gives any maximum of the density on a bond between two like atoms of a non-metal or metalloid to those atoms.", "The remaining notes are on the crystal's structure and ground state.", "In our tests on five chlorides and bromides, the gap in r²SCAN with a U was up to 1.5 eV too narrow.", "r²SCAN+U+rVV10 can choose the wrong magnetic order, or give one to a crystal that really has none."], "structure": {"cell": {"a": 6.853, "b": 7.368, "c": 11.993, "beta": 124.27}, "sites": [["K", "4e", 0.2236, 0.0792, 0.7489], ["Cd", "2a", 0, 0, 0], ["Cr", "2d", 0.5, 0, 0.5], ["Cl", "4e", 0.1707, 0.1839, 0.4607], ["Cl", "4e", 0.257, 0.6878, 0.4587], ["Cl", "4e", 0.3449, 0.0063, 0.2628]], "relaxed_in": "r²SCAN+U+rVV10 (U = 1 eV on Cr)", "starting_structure": "a calculated one from the Alexandria database"}, "values": {"mean_charges_e": {"K": 0.87, "Cd": 1.21, "Cr": 1.41, "Cl": -0.73}, "mean_basin_volumes_Å3": {"K": 20.5, "Cd": 16.0, "Cr": 11.5, "Cl": 30.3}}, "ground_state": {"method": "r²SCAN+U+rVV10", "program": "our DFT code", "energy_above_hull_meV_per_atom": 25, "magnetic_order": "ferromagnetic"}, "run_times": {"this_property": ["Our DFT code, r²SCAN+U+rVV10 single point with Bader charges (20 atoms, 128 k-points, spin-polarised): 99 s on 16 vCPUs (Intel Xeon)."]}}